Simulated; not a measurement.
{"formula": "SrCuSeF", "space_group": "P4/nmm", "property": "refractive index and optical absorption", "method": {"name": "r²SCAN by independent particles, moved to HSE06's gap, without excitons, local fields, phonons or spin–orbit coupling", "program": "dft", "known_error": "In our tests on 54 crystals with direct gaps over 1.2 eV, it missed the refractive index measured below the gap by 3% on average, while Abbe numbers were about a quarter too high, and absorption near the edge was often only half the measured."}, "notes": ["The onsets share the error of HSE06's gap. In our tests on 80 compounds of Cu or Ag, HSE06 missed the measured gap by 0.35 eV on average, and was usually too narrow.", "The remaining notes are on the crystal's structure and ground state.", "r²SCAN puts Cu's and Ag's filled d levels too high, so such a compound's gap is typically 0.6 to 1.1 eV too narrow, and can close."], "values": {"refractive_index_at_long_wavelengths": 2.3, "electronic_permittivity": 5.28, "refractive_index_at_589_nm": 2.44, "refractive_index_at_589_nm_by_polarisation": {"across c": 2.51, "along c": 2.31}, "birefringence_at_long_wavelengths": 0.134, "birefringence_at_589_nm": 0.2, "abbe_number": null, "onset_of_direct_absorption_at_1_per_μm_eV": 2.53, "onset_above_band_gap_eV": 0.04, "onset_of_direct_absorption_at_10_per_μm_eV": 3.49, "direct_absorption_at_589_nm_per_μm": 0, "efficiency_of_an_ideal_solar_cell_0.5_μm_thick_by_direct_absorption_percent": 11.1}, "structure": {"origin_choice": 2, "cell": {"a": 4.051, "c": 8.842}, "sites": [["Sr", "2c", 0.25, 0.25, 0.3392], ["Cu", "2a", 0.75, 0.25, 0], ["Se", "2c", 0.25, 0.25, 0.8317], ["F", "2b", 0.75, 0.25, 0.5]], "relaxed_in": "r²SCAN", "starting_structure": "a calculated one from the Materials Project"}, "measured": ["The measured optical gap is 2.8 eV, at an unstated temperature, by optical transmission, on a film, taken here to be of the form with space group P4/nmm (Kitabayashi, 2015).", "A measured optical gap includes the effect of vibrations, which usually narrow it, by as much as 1 eV in the widest gaps. The exciton's binding lowers it too, and only some calculations include that. It can lie above a calculated one where the gap is indirect or forbidden, or where it is read from a Tauc plot, which depends on the kind of transition that is assumed."], "ground_state": {"method": "r²SCAN", "program": "dft", "energy_above_hull_meV_per_atom": 0, "magnetic_order": "none"}, "notes_on_the_results": {"notes": ["Every transition is moved up by 0.74 eV, which makes the least direct gap 2.49 eV, as in HSE06. That is also its band gap.", "The transition across r²SCAN's least direct gap, at Γ, is allowed: its Kane energy 2|p|²/m is 2.1 eV, as a mean over polarisations (3.1 across c and 0.00 along c). That is summed over the 2 transitions within about 0.03 eV of the lowest.", "Some polarisation reaches 1 per μm at 2.51 eV, and at 3.29 eV all of them do, a spread of 0.77 eV. By axis, it is first reached at 2.51 eV across c and 3.29 eV along c.", "Up to 9 eV, the mean ε₂, smoothed, has peaks of 7.3 at 4.8 eV, 6.4 at 5.7 eV and 10 at 7.5 eV.", "The mean index rises by 0.1720 from 656 to 486 nm, for an Abbe number of 8.4, which doesn't count, since the crystal absorbs at or near those wavelengths.", "Sunlight (AM1.5G) offers 6.3 mA/cm² above the band gap of 2.49 eV, of which a film 500 nm thick on a mirror, with no reflection at its front, absorbs 5.5. With only the radiative loss of a perfect absorber with that gap, a film's efficiency would be 11.1%."]}, "run_times": {"this_property": ["HSE06 single point (8 atoms, 64 k-points): 13 s on 16 vCPUs (AMD EPYC).", "r²SCAN single point with independent-particle optics, 2 runs (8 atoms, 128 k-points): 11 s (1 k-point for the optics, 23 empty bands) and 52 s (40 empty bands) on 4 vCPUs (AMD EPYC).", "Together these used 7.7 vCPU-minutes."]}}